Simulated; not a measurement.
{"material": "amorphous Si₅₄B₃₅Zr₁₁ oxynitride with 11% N", "family": "silicate glasses and oxynitrides", "design": {"base": "Si", "second": "B", "second_percent": 35, "third": "Zr", "third_percent": 11, "fourth": null, "fourth_percent": 0, "nitrogen": 11}, "nominal_atomic_percent": {"B": 12.82, "N": 6.97, "O": 56.4, "Si": 19.78, "Zr": 4.03}, "method": "One cell of this glass, which learned potentials quenched from the melt and DFT then relaxed. One cell's values scatter about the glass's. Springs kept the hot anions from pairing. So fast a quench leaves more disorder than a real glass has, and the composition may really crystallise or unmix. VASP then calculated the cells in r²SCAN+rVV10 at one k-point, without spin. A cell counts as relaxed if no force is over 0.15 eV/Å. A learned potential proposes how the ions follow a strain or a field, and directions in which it slides are pinned. That can leave one cell's modulus a fifth too high. The moduli are Voigt's averages, an upper bound. Neighbours are counted within 1.32 times the cation's usual distance to its three nearest anions, and their means are over the cations. The mean bond length averages each kind of bond's median. The formation energy is from the elements' crystals and molecules, whose runs had their own cutoff and k-meshes, with no correction. The electrons' responses are plain r²SCAN's. The spectrum is of independent electrons on a finer mesh, with the empty bands raised by HSE06's shift. Tauc's line is fitted where α is 30,000 to 200,000 per cm, and no gap is given where it ends well below the cells' lowest transitions. The index is at 633 nm, from ε∞ in a finite field, with that spectrum's dispersion.", "check_against_measurements": {"summary": "Against measurements on dense films and bulk glasses of oxides and oxynitrides, this method's mean error, and its root-mean-square error in a change, were: density 1% low and 5% (45 cases); Young's modulus 18% low and 21% (29 cases); index 1% high and 3% (34 cases); dielectric constant κ 3% low and 37% (76 cases); Tauc gap 13% low and 23% (31 cases, and 1 with no value). Over amorphous materials of all sorts, they were 1% high and 2% for 50 bond lengths, and 1% high and 13% for 53 coordination numbers. No formation energy or thermal conductivity was compared.", "properties": {"density": {"bar": "met", "least_change_taken_as_resolved": "12%"}, "Young's modulus": {"bar": "missed, with an error in a change of 21% (23% among films), against a bar of 11% and 64% for predicting no change", "least_change_taken_as_resolved": "26%"}, "refractive index": {"bar": "missed, with an error in a change of 4.1% among films, against a bar of 3.5% and 19% for predicting no change", "least_change_taken_as_resolved": "7%"}, "dielectric constant κ": {"bar": "missed, with an error in a change of 37% (45% among films), against a bar of 15% and 90% for predicting no change", "least_change_taken_as_resolved": "57%"}, "Tauc gap": {"bar": "missed, with an error in a change of 23%, against a bar of 9% and 39% for predicting no change", "least_change_taken_as_resolved": "26%"}, "mean bond length": {"bar": "missed, with an error in a change of 2.7% among films, against a bar of 2% and 22% for predicting no change", "least_change_taken_as_resolved": "4%"}, "mean coordination number": {"bar": "missed, with an error in a change of 13% (15% among films), against a bar of 10% and 69% for predicting no change", "least_change_taken_as_resolved": "17%"}}}, "caution": "Some of these results are doubtful; see the notes after them.", "atoms_in_the_cell": {"B": 13, "N": 7, "O": 57, "Si": 20, "Zr": 4}, "density_g_per_cm3": 2.671, "youngs_modulus_gpa": 78.675, "mean_coordination": 3.865, "mean_bond_length_angstrom": 1.658, "formation_energy_ev_per_atom": -2.68, "static_dielectric_constant": 5.524, "refractive_index": 1.624, "tauc_gap_ev": 5.067, "bulk_modulus_gpa": 48.147, "shear_modulus_gpa": 32.043, "electronic_dielectric_constant": 2.592, "hse06_gap_between_levels_at_gamma_ev": 4.972, "failures": [], "structure_from_the_learned_potential": {"cubic_cell_side_angstrom": 10.886, "positions_angstrom": {"B": [[10.365, 6.351, 3.618], [5.748, 5.499, 0.799], [8.764, 2.689, 5.509], [0.789, 4.644, 0.408], [6.767, 9.626, 9.833], [2.338, 2.489, 8.903], [1.725, 5.926, 9.347], [5.15, 10.642, 4.327], [2.736, 8.47, 0.743], [3.51, 4.484, 9.072], [3.88, 6.712, 10.436], [2.071, 8.973, 5.748], [9.7, 3.669, 8.698]], "N": [[8.495, 4.427, 8.96], [3.034, 2.165, 10.134], [0.779, 3.158, 0.452], [1.484, 7.795, 1.101], [3.142, 5.668, 9.76], [1.508, 6.759, 8.173], [0.671, 6.821, 3.704]], "O": [[10.787, 0.23, 3.312], [9.038, 3.775, 0.654], [6.883, 6.587, 8.252], [9.682, 1.292, 1.133], [4.266, 7.383, 7.847], [10.606, 3.849, 7.763], [8.713, 9.904, 2.122], [1.738, 1.683, 7.958], [3.422, 8.0, 10.547], [9.569, 6.771, 8.339], [0.811, 5.246, 1.595], [8.211, 9.977, 6.23], [5.057, 6.467, 0.156], [6.75, 5.766, 4.274], [6.94, 5.181, 0.245], [3.161, 9.525, 1.451], [2.333, 9.766, 6.82], [4.431, 0.062, 3.212], [7.652, 3.316, 4.978], [3.074, 6.156, 2.481], [8.764, 2.116, 6.77], [4.004, 2.912, 6.409], [9.327, 10.82, 8.343], [7.002, 2.595, 10.239], [4.786, 3.983, 8.81], [4.865, 0.555, 0.694], [0.719, 5.39, 10.117], [5.328, 4.906, 1.951], [3.878, 4.252, 4.12], [4.713, 0.154, 5.528], [6.869, 0.097, 9.63], [6.202, 2.146, 7.771], [6.034, 8.922, 8.945], [9.948, 2.746, 4.871], [6.324, 9.911, 4.242], [0.159, 8.49, 9.664], [3.135, 3.629, 1.617], [8.361, 5.46, 6.392], [7.355, 8.997, 0.007], [9.595, 7.805, 0.863], [9.146, 5.939, 3.482], [10.55, 8.747, 7.096], [0.117, 10.039, 0.855], [8.096, 8.027, 4.619], [2.474, 1.14, 1.7], [6.165, 8.315, 6.364], [2.434, 3.819, 8.508], [1.433, 9.465, 4.636], [5.953, 4.575, 6.497], [4.269, 0.441, 8.45], [1.748, 1.182, 5.186], [2.487, 7.684, 5.778], [10.561, 0.189, 5.971], [7.379, 7.504, 2.19], [3.385, 5.434, 6.506], [1.619, 3.813, 5.527], [9.757, 2.433, 9.524]], "Si": [[0.112, 8.488, 0.386], [3.171, 4.139, 5.573], [7.195, 4.772, 5.487], [10.091, 2.594, 0.31], [5.296, 3.388, 7.339], [7.162, 9.11, 5.375], [7.787, 3.996, 10.507], [5.835, 7.775, 7.851], [3.83, 4.723, 2.571], [3.751, 0.103, 1.762], [1.506, 6.566, 2.279], [8.307, 5.852, 7.979], [9.665, 10.111, 6.95], [7.77, 6.83, 3.607], [8.223, 8.583, 1.288], [0.722, 0.028, 4.685], [0.016, 7.677, 8.277], [10.058, 10.807, 1.908], [2.352, 2.476, 0.765], [2.906, 6.861, 7.101]], "Zr": [[8.022, 1.454, 8.565], [5.059, 1.486, 9.868], [0.399, 2.531, 6.351], [3.269, 0.601, 6.787]]}}, "structure_relaxed_by_dft": {"cubic_cell_side_angstrom": 10.89, "positions_angstrom": {"B": [[10.366, 6.346, 3.633], [5.754, 5.515, 0.804], [8.77, 2.693, 5.506], [0.788, 4.652, 0.414], [6.763, 9.637, 9.831], [2.318, 2.466, 8.921], [1.721, 5.928, 9.343], [5.157, 10.644, 4.333], [2.734, 8.475, 0.73], [3.498, 4.464, 9.087], [3.878, 6.711, 10.415], [2.074, 8.964, 5.733], [9.715, 3.687, 8.707]], "N": [[8.514, 4.449, 8.972], [3.01, 2.133, 10.151], [0.782, 3.162, 0.46], [1.482, 7.803, 1.105], [3.141, 5.668, 9.739], [1.504, 6.76, 8.166], [0.665, 6.823, 3.704]], "O": [[10.772, 0.228, 3.313], [9.055, 3.79, 0.656], [6.881, 6.589, 8.269], [9.677, 1.297, 1.132], [4.269, 7.382, 7.837], [10.625, 3.847, 7.77], [8.703, 9.902, 2.113], [1.73, 1.661, 7.959], [3.412, 7.996, 10.534], [9.566, 6.803, 8.34], [0.799, 5.259, 1.599], [8.227, 9.973, 6.234], [5.048, 6.46, 0.146], [6.745, 5.778, 4.288], [6.953, 5.195, 0.254], [3.171, 9.538, 1.422], [2.358, 9.762, 6.8], [4.42, 0.022, 3.222], [7.655, 3.325, 4.984], [3.069, 6.156, 2.485], [8.782, 2.13, 6.779], [4.002, 2.906, 6.418], [9.336, 10.824, 8.351], [7.012, 2.618, 10.242], [4.774, 3.937, 8.825], [4.869, 0.596, 0.718], [0.724, 5.385, 10.118], [5.335, 4.922, 1.961], [3.882, 4.246, 4.123], [4.733, 0.18, 5.535], [6.873, 0.11, 9.644], [6.225, 2.145, 7.765], [6.034, 8.946, 8.925], [9.954, 2.728, 4.857], [6.334, 9.912, 4.255], [0.173, 8.501, 9.665], [3.149, 3.635, 1.609], [8.362, 5.463, 6.406], [7.342, 8.992, 10.89], [9.594, 7.805, 0.848], [9.146, 5.925, 3.488], [10.578, 8.764, 7.093], [0.105, 10.045, 0.853], [8.114, 8.026, 4.611], [2.474, 1.146, 1.73], [6.185, 8.302, 6.362], [2.424, 3.795, 8.53], [1.422, 9.463, 4.627], [5.95, 4.574, 6.509], [4.28, 0.489, 8.452], [1.755, 1.177, 5.182], [2.487, 7.672, 5.768], [10.571, 0.195, 5.969], [7.377, 7.499, 2.187], [3.383, 5.42, 6.517], [1.619, 3.797, 5.532], [9.758, 2.44, 9.533]], "Si": [[0.113, 8.491, 0.382], [3.17, 4.131, 5.575], [7.191, 4.78, 5.497], [10.1, 2.598, 0.316], [5.3, 3.377, 7.345], [7.178, 9.104, 5.375], [7.803, 4.017, 10.515], [5.836, 7.777, 7.851], [3.834, 4.729, 2.572], [3.749, 0.106, 1.771], [1.5, 6.576, 2.285], [8.312, 5.867, 7.993], [9.68, 10.118, 6.954], [7.774, 6.824, 3.604], [8.217, 8.577, 1.275], [0.722, 0.031, 4.674], [0.026, 7.688, 8.276], [10.046, 10.813, 1.904], [2.349, 2.474, 0.78], [2.904, 6.855, 7.099]], "Zr": [[8.03, 1.457, 8.57], [5.057, 1.52, 9.89], [0.388, 2.522, 6.358], [3.273, 0.602, 6.79]]}}, "notes_on_the_results": {"known_limit": "Over the 6 cells of amorphous Si₅₄B₃₅Zr₁₁ oxynitride with 11% N, 8 of the 78 B atoms have only two neighbours. The learned potential's fast quench often leaves such atoms, so boron's coordination here, and the properties that depend on it, needn't be a real glass's."}, "run_times": ["melt and quench on the learned potential PET-MAD-S 1.6 (with VASP's single points, to correct its pressure), 6 runs (101 atoms): 6,132 to 7,304 s each on 4 vCPUs (AMD EPYC).", "r²SCAN+rVV10 relaxation in VASP, 6 runs (101 atoms): 350 to 1,291 s each on 16 vCPUs (AMD EPYC, Intel Xeon).", "r²SCAN response to a field in VASP, 4 runs (101 atoms): 1,532 to 2,177 s each on 16 vCPUs (AMD EPYC).", "r²SCAN+rVV10 force constants in VASP, 4 runs (101 atoms): 395 to 684 s each on 16 vCPUs (AMD EPYC).", "r²SCAN+rVV10 elastic constants in VASP, 6 runs (101 atoms): 622 to 2,569 s each on 16 vCPUs (AMD EPYC, Intel Xeon).", "HSE06 levels in VASP, 4 runs (101 atoms): 143 to 188 s each on 16 vCPUs (AMD EPYC).", "r²SCAN optical spectrum in VASP, 4 runs (101 atoms): 435 to 969 s each on 16 vCPUs (AMD EPYC).", "r²SCAN response to a field in VASP (again, by damped steps, as the Born charges had missed their sum rule), 2 runs (101 atoms): 1,856 to 1,868 s each on 16 vCPUs (Intel Xeon)."]}